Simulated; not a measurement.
{"formula": "Ti8C4ON3", "space_group": "R-3m", "property": "orbital make-up of the electronic states", "method": {"name": "r²SCAN, with Löwdin's projections of the states", "program": "our DFT code", "known_error": "In our tests on 61 crystals, our DFT code and VASP agreed within 0.05 eV on a centre and 1 point on a share nine times in ten, but another choice of orbitals often changes a share by 10 to 60% of itself, and typically moves a centre by 0.1 eV, or by 0.3 for an early metal's d and 0.7 for a metal's p."}, "notes": ["Our DFT code projects the states on free atoms' orbitals, made orthogonal by Löwdin's method, and our own script averages over energy, so counts and shares are approximate.", "A shell's centre is the mean energy of the middle 80% of its filled states, over all its element's atoms, and its marks are the means around their 10% and 90% points. Its count includes its share of the bonds, so a formally empty shell has one too.", "What a shell has below the lowest energy that is counted, as in the 2s bands of N, O and F, is left out, so its count can be short.", "Energies are from the Fermi level, and states are counted down to −12 eV. A shell may have gaps between its marks, so its centre is a mean and needn't be a level. Weight in a distant band can pull a mark far out, and the centre too.", "Densities of states are of both spins, and are converged to about 5%, except beside narrow peaks and in dips. Those at the Fermi level are averaged over about 0.1 eV, so beside a steep edge they take in its tail.", "The rest of the states lies in shells that aren't named, such as most elements' outer s, or in no orbital, as between the atoms. Most metals' empty p shells aren't projected on, so their neighbours' counts and shares take in part of that weight."], "structure": {"cell": {"a": 6.046, "c": 14.905}, "sites": [["Ti", "6c", 0, 0, 0.2507], ["Ti", "18h", 0.1634, 0.8366, 0.0805], ["C", "3a", 0, 0, 0], ["C", "9e", 0.5, 0, 0], ["O", "3b", 0, 0, 0.5], ["N", "9d", 0.5, 0, 0.5]], "relaxed_in": "r²SCAN", "starting_structure": "a calculated one from the Alexandria database"}, "values": {"filled_shells": {"Ti 3d": {"electrons_per_atom": 2.6, "centre_eV": -3.82, "lower_mark_eV": -7.8, "upper_mark_eV": -0.6}, "C 2p": {"electrons_per_atom": 3.4, "centre_eV": -3.81, "lower_mark_eV": -5.7, "upper_mark_eV": -2.3}, "O 2p": {"electrons_per_atom": 5.0, "centre_eV": -6.74, "lower_mark_eV": -7.4, "upper_mark_eV": -4.4}, "N 2p": {"electrons_per_atom": 4.2, "centre_eV": -5.03, "lower_mark_eV": -6.5, "upper_mark_eV": -2.9}}, "states_at_the_fermi_level_per_eV_per_atom": 0.36, "mean_states_per_eV_per_atom_in_ranges_from_the_fermi_level": {"−1.5 to 0 eV": 0.2, "−0.3 to 0 eV": 0.33, "0 to 0.3 eV": 0.32, "0 to 1.5 eV": 0.48}, "shares_at_the_fermi_level_percent": {"Ti 3d": 83, "C 2p": 7, "N 2p": 6, "O 2p": 2, "the rest": 2}, "states_at_the_fermi_level_per_eV_per_atom_of_its_element": {"Ti 3d": 0.6, "C 2p": 0.096, "O 2p": 0.11, "N 2p": 0.11}}, "ground_state": {"method": "r²SCAN", "program": "our DFT code", "energy_above_hull_meV_per_atom": 8, "magnetic_order": "none"}, "notes_on_the_results": {"notes": ["Within 1.5 eV of the Fermi level the density of states, per eV and atom and averaged over about 0.1 eV, is highest (0.82) at +1.40 eV. Within 1.5 eV of the Fermi level it is lowest (0.089) at the lower end of that range."]}, "run_times": {"this_property": ["Our DFT code, r²SCAN single point with density of states (16 atoms, 7×7×7 k-mesh, 13×13×13 k-mesh for the density of states): 23 s on 16 vCPUs (AMD EPYC)."]}}